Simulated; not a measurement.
{"formula": "LaOF", "space_group": "R-3m", "property": "point defect", "of": {"defect": "Tb on La's site"}, "method": {"name": "r²SCAN supercell at one k-point, searched from several starting structures in PBEsol, corrected for its size, and set against HSE06's band edges, with the 4f electrons of Tb held in the core, as many as Tb³⁺ has", "program": "VASP 6.6.1, with our DFT code for the band edges and the permittivity, and pydefect 0.10.1 for the correction", "known_error": "This sort of defect wasn't checked systematically, but donors' levels deeper than 0.1 eV were 0.4 eV from measured ones on average, and anion vacancies' 0.6 eV; any level at which the 4f shell of Tb gains or loses an electron is missing, and so is any charge that needs one, and localised holes were up to 0.8 eV too deep; formation energies were 0.5 eV off for Schottky and Frenkel pairs, nearly all in halides, and a like calculation of neutral oxygen vacancies was 0.8 eV off."}, "notes": ["Charges from +2 to −2 were calculated, in a supercell of 66 atoms whose images lie 10.7 Å apart. There, at one mean-value k-point, away from Γ, VASP relaxed 15 defect structures with PBEsol, and then, with r²SCAN, the best at each charge that the defect held. A relaxation stops, often at its first step in the second functional, once it is predicted to gain under 4 meV more in the first or 8 meV in the second, and that gain is counted. One that runs out of steps may have up to 50 meV left. The size correction (after Kumagai and Oba) uses a static permittivity of 12.7 to 14.7 by axis.", "The competing phases have Tb only as trivalent, so a real phase with another valence could raise the defect's least cost.", "An electron that might trap itself beside it wasn't sought. Only the nearest neighbours are listed, so longer bonds may be left out. HSE06 often makes so wide a gap too narrow, by a few tenths of an eV or, in the widest, by over 2 eV, so levels may lie further from one edge or both than is given, and one just inside the true gap may be missed. The edges' error also passes into the formation energies of charged states, and of those with a shallow or localised carrier.", "The remaining notes are on the crystal's structure and ground state.", "The gap in r²SCAN is typically 20 to 30% too narrow, by our tests."], "caution": "Some of these results are doubtful; see the notes after them.", "values": {"host_band_gap_eV": 5.85, "stable_charges": [1, 0, -1], "further_charges_may_be_stable": true, "transition_levels": [{"charges": "+1/0", "above_valence_band_eV": 0.81, "below_conduction_band_eV": 5.05, "kind": "hole localised at the defect"}, {"charges": "0/-1", "above_valence_band_eV": 5.21, "below_conduction_band_eV": 0.64}], "formation_energy_with_fermi_level_at_valence_band_top_eV": {"+1": -0.48, "0": 0.33, "-1": 5.54}, "formation_energy_with_fermi_level_in_mid_gap_eV": 0.33, "growth_for_these_energies": {"favours_the_defect": "most", "chemical_potentials_from_elements_at_0_K_eV": {"Tb": -0.24, "La": 0.0}, "in_equilibrium_with": ["solid TbOF from the Materials Project"]}, "unpaired_electrons_outside_4f_shells": {"+1": 1, "0": 0, "-1": 1}, "capture_of_a_carrier": {"charge_before": 1, "captures": "electron", "zero_phonon_line_eV": 5.05, "relaxation_energy_eV": 1.54, "mean_phonon_energy_meV": 45, "huang_rhys_factor": 34.1, "classical_barrier_to_nonradiative_capture_eV": 1.99, "emission_peak_if_radiative_eV": 3.5, "emission_width_at_300_K_eV": 0.74}}, "structure": {"cell": {"a": 4.049, "c": 20.224}, "sites": [["La", "6c", 0, 0, 0.2419], ["O", "6c", 0, 0, 0.1228], ["F", "6c", 0, 0, 0.3706]], "relaxed_in": "r²SCAN", "starting_structure": "a calculated one from the Materials Project"}, "ground_state": {"method": "r²SCAN", "program": "our DFT code", "energy_above_hull_meV_per_atom": 0, "magnetic_order": "none"}, "notes_on_the_results": {"notes": ["Aligned by the mean electrostatic potential, HSE06's valence-band top lies 0.66 eV below r²SCAN's, and its conduction-band bottom 0.50 eV above r²SCAN's, whose gap is 4.69 eV with the supercell's settings. Unless it is said below, a deep level stays put while those edges move, so its depth changes by that edge's shift.", "At the level (+1/0) the hole is localised on a pair of O that were 2.85 Å apart. Its energy is taken from the orbital that it empties, in the distorted cell with that orbital filled, since r²SCAN would spread it out, and moves with the valence-band top from r²SCAN to HSE06. It isn't clear whether one of its orbitals shifts with a band edge from r²SCAN to HSE06, which leaves its level (−1/−2) unsettled.", "At a charge of 0, it has 4 O at 2.29 to 2.32 Å and 4 F at 2.53 to 2.62 Å, where La had 4 O at 2.42 Å and 4 F at 2.59 Å. At a charge of −1, with one unpaired electron and 71% of the atoms' spin on six La, it has 4 O at 2.26 to 2.31 Å and 4 F at 2.51 to 2.65 Å, where La had 4 O at 2.42 Å and 4 F at 2.59 Å. At a charge of −2, it has 4 O at 2.30 Å and 4 F at 2.49 to 2.53 Å, where La had 4 O at 2.42 Å and 4 F at 2.59 Å. At a charge of +1 the defect has the localised hole. It is shared by two O, which close from 2.85 to 2.43 Å and hold 46% and 37% of its orbital.", "At a charge of +1 the defect can capture an electron from the conduction-band bottom, which frees 5.05 eV. The atoms then move, by 3.8 amu^½ Å in mass-weighted distance, and give 1.54 eV to phonons, so the emission peaks at 3.50 eV. Of that relaxation, 0.40 eV is the correction for the cell's size, mostly for the ions' polarisation beyond it. The motion and its forces are only those within the cell. By the forces that set off that motion, the phonons' mean energy is 45 meV, and so the Huang–Rhys factor is 34. That makes the band 0.62 eV wide at half its height in the cold, and 0.74 eV at 300 K. The two states' parabolas cross 2.0 eV up, which is the classical barrier to capture without light. Any error in HSE06's gap passes into these energies. Stiff modes rule the phonons' mean energy, so the Huang–Rhys factor is a lower bound. This isn't the light of a transition within Tb's own d or f shells, which wasn't calculated. In our tests in GaN, this method's emission peaks were 0.15 to 0.9 eV too low.", "The 4f electrons of Tb are held in the core, so any band edge, level or trapping that they would bring is left out. Much of the conduction-band bottom lies on La, whose 4f levels r²SCAN misplaces, so the defect's levels are less sure than usual.", "The energy at a charge of −2 turns on whether one of its orbitals shifts with a band edge from r²SCAN to HSE06, so neither that nor its levels are settled. By this method a hole also traps itself in the perfect crystal, by 0.61 eV, so no more than the rest of its depth binds it to the defect. Whether a charge more negative than −1 is stable isn't known, since that turns on an energy that this method can't give.", "These numbers aren't settled, and are only for information. With the Fermi level at the valence-band top, the formation energy came out at 10.87 eV at a charge of −2. Counted from the valence-band top, the runs put the level (−1/−2) at 5.34 eV.", "F₂ and O₂ are taken as no richer than at 1000 K and 1 bar, and all else is at 0 K. With the Fermi level less than 0.48 eV above the valence-band top, or less than 0.32 eV below the conduction-band bottom, its energy is below zero, so it would form until it had pushed the Fermi level back."]}, "run_times": {"this_property": ["Our DFT code, r²SCAN single point (6 atoms, 108 k-points): 5 s on 4 vCPUs (AMD EPYC).", "Our DFT code, HSE06 single point with band energies (6 atoms, 64 k-points, bands at 1 k-point): 16 s on 16 vCPUs (AMD EPYC).", "Our DFT code, r²SCAN single point with band energies (6 atoms, 196 k-points, bands at 4 k-points): 5 s on 4 vCPUs (AMD EPYC).", "Our DFT code, r²SCAN DFPT Γ-point phonons, permittivity and Born charges with their ground state (6 atoms, 108 k-points, further k-points of its own for the field's response): 23 s on 4 vCPUs (AMD EPYC).", "pydefect, finite-size charge corrections, 19 runs: 2 to 3 s each on 4 vCPUs (AMD EPYC), summing to 43 s.", "Its runs, timed or not, include those on the perfect crystal, and any on an element, but not those behind its hull of competing phases."]}}